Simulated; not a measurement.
{"material": "Si₀.₄₆₈₇₅Ge₀.₅₃₁₂₅/Si₀.₇₅Ge₀.₂₅ on Si₀.₅Ge₀.₅(001)", "family": "junctions of silicon, germanium and tin", "design": {"substrate": "Si0.5Ge0.5", "face": "001", "first": "Si0.46875Ge0.53125", "second": "Si0.75Ge0.25"}, "junction": "Si₀.₄₆₈₇₅Ge₀.₅₃₁₂₅/Si₀.₇₅Ge₀.₂₅ on Si₀.₅Ge₀.₅(001)", "substrate": "Si0.5Ge0.5", "face": "001", "method": "VASP. Each layer is strained to the substrate's lattice and relaxed in r²SCAN+rVV10. Its band edges are HSE06's, plus the shift that spin–orbit coupling gives the valence edge in r²SCAN. A superlattice of the two, relaxed in r²SCAN, lines them up. An alloy's conduction edge is the centre of its lowest unfolded valley. Its valence edge comes from the centre of its cell's three top levels, split again by the standard three-band formula, with its parents' calculated splitting under this strain and the cell's own strength of spin–orbit coupling.", "check_against_measurements": {"summary": "Against 19 measured junctions on (001), the barrier for holes missed by 0.10 eV on average, which passed narrowly. Most were measured by only one laboratory each, 17 have pure silicon as one side, and only three differ in tin, by up to 10%. The four barriers for electrons all join silicon to alloys with at most 35% germanium, so those in germanium-rich or tin alloys are unchecked, as are junctions of germanium with its tin alloys, the (110) face and the gaps.", "properties": {"barrier for holes": {"bar": "met", "least_change_taken_as_resolved": "0.2 eV"}, "barrier for electrons": {"bar": "missed, with only four measured junctions against the six needed, though those were 0.05 eV off on average", "least_change_taken_as_resolved": "0.2 eV"}}}, "limits": "The atoms are at rest and the interfaces abrupt. Each layer is taken as coherent and uniform, whether or not it could be grown so. This method's gaps are mostly too small, by up to about 0.3 eV in cubic III–V compounds, 0.5 in cubic II–VI ones and 0.9 in ZnO, so it can close a narrow gap that is really open. Against the centre of the top levels in cells of 256 atoms, in r²SCAN without spin–orbit coupling, an alloy's valence edge was mostly within 0.04 eV, but up to 0.12 too low in alloys of very unlike anions, whose highest, partly localised level lay up to 0.18 above it. The small cell also mixes the valleys, so the conduction edge can lie 0.3 eV above the cell's lowest level, and is then uncertain by about 0.1.", "definition": "A barrier is the step in energy that a carrier meets in passing from the first layer into the second, as the mean of the superlattice's two interfaces. For electrons it is the second layer's conduction edge less the first's, and for holes the first layer's valence edge less the second's.", "barriers_eV": {"HSE06": {"electrons": -0.269, "holes": 0.128}, "HSE06 with spin–orbit coupling": {"electrons": -0.269, "holes": 0.173}}, "alignment_as_calculated": "of type II, with electrons in the second layer and holes in the first, whose edges lie 0.70 eV apart, though its smaller barrier is near enough to zero for the method's error to change the type", "first_layer": {"material": "Si0.46875Ge0.53125", "cell": "one special quasirandom structure of 32 atoms", "unstrained_a_by_Vegards_law_A": 5.548, "mean_strain_in_plane_percent": -0.13, "strain_along_growth_axis_percent": -0.17, "mean_tensile_stress_in_plane_GPa": 0.0, "mean_bond_lengths_A": {"Ge–Ge": 2.438, "Si–Ge": 2.395, "Si–Si": 2.359}, "band_gap_eV": {"HSE06": 1.027, "HSE06 with spin–orbit coupling": 0.965}, "HSE06_valleys_above_conduction_edge_eV": {"Δ": [0.04, 0.04, 0.0], "X": [0.16, 0.16, 0.11], "L": [0.4, 0.41, 0.41, 0.42], "Γ": [1.4]}, "splitting_of_top_two_valence_bands_from_its_parents_under_this_strain_eV": 0.012, "small_cells_own_highest_level_above_the_valence_edge_eV": 0.003, "structure_before_relaxing": {"cell_A": [[7.836, 0.0, 0.0], [0.0, 7.836, 0.0], [0.0, 0.0, 11.109]], "symbols": ["Ge", "Ge", "Ge", "Ge", "Si", "Si", "Si", "Ge", "Ge", "Si", "Ge", "Ge", "Si", "Ge", "Ge", "Ge", "Ge", "Si", "Si", "Si", "Si", "Ge", "Si", "Si", "Ge", "Ge", "Ge", "Si", "Si", "Si", "Ge", "Si"], "positions_A": [[0.0, 0.0, 0.694], [1.959, 0.0, 2.083], [1.959, 1.959, 3.472], [0.0, 1.959, 4.86], [0.0, 0.0, 6.249], [1.959, 0.0, 7.638], [1.959, 1.959, 9.026], [0.0, 1.959, 10.415], [0.0, 3.918, 0.694], [1.959, 3.918, 2.083], [1.959, 5.877, 3.472], [0.0, 5.877, 4.86], [0.0, 3.918, 6.249], [1.959, 3.918, 7.638], [1.959, 5.877, 9.026], [0.0, 5.877, 10.415], [3.918, 0.0, 0.694], [5.877, 0.0, 2.083], [5.877, 1.959, 3.472], [3.918, 1.959, 4.86], [3.918, 0.0, 6.249], [5.877, 0.0, 7.638], [5.877, 1.959, 9.026], [3.918, 1.959, 10.415], [3.918, 3.918, 0.694], [5.877, 3.918, 2.083], [5.877, 5.877, 3.472], [3.918, 5.877, 4.86], [3.918, 3.918, 6.249], [5.877, 3.918, 7.638], [5.877, 5.877, 9.026], [3.918, 5.877, 10.415]]}, "structure_after_relaxing": {"cell_A": [[7.836, 0.0, 0.0], [0.0, 7.836, 0.0], [0.0, 0.0, 11.077]], "symbols": ["Ge", "Ge", "Ge", "Ge", "Si", "Si", "Si", "Ge", "Ge", "Si", "Ge", "Ge", "Si", "Ge", "Ge", "Ge", "Ge", "Si", "Si", "Si", "Si", "Ge", "Si", "Si", "Ge", "Ge", "Ge", "Si", "Si", "Si", "Ge", "Si"], "positions_A": [[-0.035, 0.014, 0.716], [1.975, 0.004, 2.082], [1.99, 1.989, 3.484], [-0.026, 1.958, 4.867], [0.024, 0.012, 6.262], [1.974, 0.03, 7.588], [1.988, 1.932, 8.976], [0.0, 1.96, 10.33], [0.026, 3.906, 0.716], [1.976, 3.913, 2.083], [1.99, 5.846, 3.485], [-0.0, 5.877, 4.902], [-0.031, 3.905, 6.262], [1.973, 3.888, 7.588], [1.989, 5.908, 8.977], [-0.004, 5.878, 10.381], [3.953, 0.012, 0.657], [5.859, 0.03, 2.104], [5.846, 1.931, 3.484], [3.943, 1.958, 4.867], [3.895, 0.01, 6.21], [5.863, 0.025, 7.594], [5.848, 1.986, 8.976], [3.918, 1.96, 10.33], [3.891, 3.908, 0.657], [5.86, 3.889, 2.104], [5.847, 5.908, 3.485], [3.919, 5.877, 4.898], [3.95, 3.907, 6.21], [5.863, 3.891, 7.594], [5.847, 5.846, 8.977], [3.922, 5.878, 10.378]]}}, "second_layer": {"material": "Si0.75Ge0.25", "cell": "one special quasirandom structure of 32 atoms", "unstrained_a_by_Vegards_law_A": 5.486, "mean_strain_in_plane_percent": 1.0, "strain_along_growth_axis_percent": -0.95, "mean_tensile_stress_in_plane_GPa": 1.9, "mean_bond_lengths_A": {"Ge–Ge": 2.44, "Si–Ge": 2.4, "Si–Si": 2.368}, "band_gap_eV": {"HSE06": 0.885, "HSE06 with spin–orbit coupling": 0.869}, "HSE06_valleys_above_conduction_edge_eV": {"Δ": [0.2, 0.2, 0.0], "X": [0.28, 0.31, 0.13], "L": [0.81, 0.82, 0.81, 0.82], "Γ": [2.16]}, "splitting_of_top_two_valence_bands_from_its_parents_under_this_strain_eV": 0.106, "small_cells_own_highest_level_above_the_valence_edge_eV": 0.004, "structure_before_relaxing": {"cell_A": [[7.836, 0.0, 0.0], [0.0, 7.836, 0.0], [0.0, 0.0, 10.87]], "symbols": ["Si", "Si", "Si", "Ge", "Ge", "Si", "Si", "Si", "Si", "Si", "Si", "Si", "Ge", "Si", "Ge", "Si", "Si", "Si", "Si", "Si", "Ge", "Si", "Si", "Si", "Si", "Ge", "Ge", "Si", "Si", "Ge", "Si", "Si"], "positions_A": [[0.0, 0.0, 0.679], [1.959, 0.0, 2.038], [1.959, 1.959, 3.397], [0.0, 1.959, 4.755], [0.0, 0.0, 6.114], [1.959, 0.0, 7.473], [1.959, 1.959, 8.832], [0.0, 1.959, 10.19], [0.0, 3.918, 0.679], [1.959, 3.918, 2.038], [1.959, 5.877, 3.397], [0.0, 5.877, 4.755], [0.0, 3.918, 6.114], [1.959, 3.918, 7.473], [1.959, 5.877, 8.832], [0.0, 5.877, 10.19], [3.918, 0.0, 0.679], [5.877, 0.0, 2.038], [5.877, 1.959, 3.397], [3.918, 1.959, 4.755], [3.918, 0.0, 6.114], [5.877, 0.0, 7.473], [5.877, 1.959, 8.832], [3.918, 1.959, 10.19], [3.918, 3.918, 0.679], [5.877, 3.918, 2.038], [5.877, 5.877, 3.397], [3.918, 5.877, 4.755], [3.918, 3.918, 6.114], [5.877, 3.918, 7.473], [5.877, 5.877, 8.832], [3.918, 5.877, 10.19]]}, "structure_after_relaxing": {"cell_A": [[7.836, 0.0, 0.0], [0.0, 7.836, 0.0], [0.0, 0.0, 10.867]], "symbols": ["Si", "Si", "Si", "Ge", "Ge", "Si", "Si", "Si", "Si", "Si", "Si", "Si", "Ge", "Si", "Ge", "Si", "Si", "Si", "Si", "Si", "Ge", "Si", "Si", "Si", "Si", "Ge", "Ge", "Si", "Si", "Ge", "Si", "Si"], "positions_A": [[0.004, 0.008, 0.685], [1.966, -0.003, 2.027], [1.987, 1.958, 3.353], [0.003, 1.95, 4.707], [0.004, -0.02, 6.142], [1.964, 0.024, 7.502], [1.963, 1.958, 8.839], [0.01, 1.956, 10.188], [0.024, 3.912, 0.658], [1.963, 3.921, 2.02], [1.963, 5.878, 3.375], [0.032, 5.884, 4.736], [0.026, 3.935, 6.112], [1.987, 3.894, 7.48], [1.968, 5.877, 8.846], [-0.016, 5.881, 10.214], [3.914, 0.004, 0.68], [5.869, 0.024, 2.014], [5.848, 1.938, 3.38], [3.913, 1.976, 4.729], [3.913, 0.007, 6.12], [5.872, -0.003, 7.518], [5.874, 1.939, 8.864], [3.909, 1.952, 10.193], [3.895, 3.916, 0.653], [5.874, 3.892, 2.006], [5.873, 5.899, 3.404], [3.886, 5.861, 4.756], [3.893, 3.911, 6.092], [5.847, 3.922, 7.496], [5.871, 5.898, 8.872], [3.936, 5.885, 10.219]]}}, "superlattice_before_relaxing": {"cell_A": [[7.836, 0.0, 0.0], [0.0, 7.836, 0.0], [0.0, 0.0, 32.916]], "symbols": ["Ge", "Ge", "Ge", "Ge", "Si", "Si", "Si", "Ge", "Ge", "Si", "Ge", "Ge", "Si", "Ge", "Ge", "Ge", "Ge", "Si", "Si", "Si", "Si", "Ge", "Si", "Si", "Ge", "Ge", "Ge", "Si", "Si", "Si", "Ge", "Si", "Ge", "Ge", "Ge", "Ge", "Ge", "Si", "Ge", "Ge", "Ge", "Si", "Si", "Si", "Ge", "Ge", "Ge", "Si", "Si", "Si", "Si", "Ge", "Ge", "Si", "Si", "Si", "Si", "Si", "Si", "Si", "Ge", "Si", "Ge", "Si", "Si", "Si", "Si", "Si", "Ge", "Si", "Si", "Si", "Si", "Ge", "Ge", "Si", "Si", "Ge", "Si", "Si", "Si", "Si", "Si", "Ge", "Si", "Si", "Si", "Si", "Si", "Si", "Si", "Si", "Si", "Ge", "Ge", "Si"], "positions_A": [[7.801, 0.014, 0.716], [1.975, 0.004, 2.082], [1.99, 1.989, 3.484], [7.81, 1.958, 4.867], [0.024, 0.012, 6.262], [1.974, 0.03, 7.588], [1.988, 1.932, 8.976], [0.0, 1.96, 10.33], [0.026, 3.906, 0.716], [1.976, 3.913, 2.083], [1.99, 5.846, 3.485], [7.836, 5.877, 4.902], [7.805, 3.905, 6.262], [1.973, 3.888, 7.588], [1.989, 5.908, 8.977], [7.832, 5.878, 10.381], [3.953, 0.012, 0.657], [5.859, 0.03, 2.104], [5.846, 1.931, 3.484], [3.943, 1.958, 4.867], [3.895, 0.01, 6.21], [5.863, 0.025, 7.594], [5.848, 1.986, 8.976], [3.918, 1.96, 10.33], [3.891, 3.908, 0.657], [5.86, 3.889, 2.104], [5.847, 5.908, 3.485], [3.919, 5.877, 4.898], [3.95, 3.907, 6.21], [5.863, 3.891, 7.594], [5.847, 5.846, 8.977], [3.922, 5.878, 10.378], [7.801, 0.014, 11.793], [1.975, 0.004, 13.159], [1.99, 1.989, 14.561], [7.81, 1.958, 15.943], [0.026, 3.906, 11.793], [1.976, 3.913, 13.159], [1.99, 5.846, 14.562], [7.836, 5.877, 15.978], [3.953, 0.012, 11.734], [5.859, 0.03, 13.18], [5.846, 1.931, 14.561], [3.943, 1.958, 15.943], [3.891, 3.908, 11.734], [5.86, 3.889, 13.181], [5.847, 5.908, 14.562], [3.919, 5.877, 15.974], [0.004, 0.008, 17.3], [1.966, 7.834, 18.642], [1.987, 1.958, 19.968], [0.003, 1.95, 21.322], [0.004, 7.816, 22.757], [1.964, 0.024, 24.117], [1.963, 1.958, 25.454], [0.01, 1.956, 26.802], [0.024, 3.912, 17.273], [1.963, 3.921, 18.635], [1.963, 5.878, 19.99], [0.032, 5.884, 21.351], [0.026, 3.935, 22.727], [1.987, 3.894, 24.095], [1.968, 5.877, 25.461], [7.82, 5.881, 26.829], [3.914, 0.004, 17.295], [5.869, 0.024, 18.629], [5.848, 1.938, 19.994], [3.913, 1.976, 21.343], [3.913, 0.007, 22.735], [5.872, 7.833, 24.133], [5.874, 1.939, 25.479], [3.909, 1.952, 26.807], [3.895, 3.916, 17.268], [5.874, 3.892, 18.621], [5.873, 5.899, 20.018], [3.886, 5.861, 21.371], [3.893, 3.911, 22.707], [5.847, 3.922, 24.111], [5.871, 5.898, 25.487], [3.936, 5.885, 26.834], [0.004, 0.008, 28.167], [1.966, 7.834, 29.509], [1.987, 1.958, 30.835], [0.003, 1.95, 32.189], [0.024, 3.912, 28.141], [1.963, 3.921, 29.502], [1.963, 5.878, 30.858], [0.032, 5.884, 32.218], [3.914, 0.004, 28.162], [5.869, 0.024, 29.496], [5.848, 1.938, 30.862], [3.913, 1.976, 32.211], [3.895, 3.916, 28.136], [5.874, 3.892, 29.488], [5.873, 5.899, 30.886], [3.886, 5.861, 32.238]]}, "superlattice_after_relaxing": {"cell_A": [[7.836, 0.0, 0.0], [0.0, 7.836, 0.0], [0.0, 0.0, 32.916]], "symbols": ["Ge", "Ge", "Ge", "Ge", "Si", "Si", "Si", "Ge", "Ge", "Si", "Ge", "Ge", "Si", "Ge", "Ge", "Ge", "Ge", "Si", "Si", "Si", "Si", "Ge", "Si", "Si", "Ge", "Ge", "Ge", "Si", "Si", "Si", "Ge", "Si", "Ge", "Ge", "Ge", "Ge", "Ge", "Si", "Ge", "Ge", "Ge", "Si", "Si", "Si", "Ge", "Ge", "Ge", "Si", "Si", "Si", "Si", "Ge", "Ge", "Si", "Si", "Si", "Si", "Si", "Si", "Si", "Ge", "Si", "Ge", "Si", "Si", "Si", "Si", "Si", "Ge", "Si", "Si", "Si", "Si", "Ge", "Ge", "Si", "Si", "Ge", "Si", "Si", "Si", "Si", "Si", "Ge", "Si", "Si", "Si", "Si", "Si", "Si", "Si", "Si", "Si", "Ge", "Ge", "Si"], "positions_A": [[7.816, -0.018, 0.713], [1.971, -0.001, 2.1], [1.987, 1.992, 3.485], [7.807, 1.959, 4.865], [0.024, 0.013, 6.26], [1.975, 0.032, 7.583], [1.989, 1.931, 8.97], [-0.001, 1.96, 10.321], [0.025, 3.936, 0.704], [1.971, 3.917, 2.083], [1.99, 5.843, 3.494], [7.835, 5.876, 4.905], [7.803, 3.904, 6.262], [1.974, 3.887, 7.583], [1.989, 5.909, 8.972], [7.83, 5.878, 10.375], [3.937, 0.006, 0.668], [5.862, 0.019, 2.094], [5.849, 1.929, 3.472], [3.945, 1.958, 4.859], [3.895, 0.012, 6.206], [5.862, 0.026, 7.59], [5.847, 1.988, 8.97], [3.919, 1.96, 10.322], [3.892, 3.912, 0.661], [5.865, 3.898, 2.103], [5.846, 5.909, 3.49], [3.92, 5.876, 4.902], [3.953, 3.904, 6.207], [5.862, 3.891, 7.59], [5.846, 5.845, 8.971], [3.923, 5.878, 10.371], [7.797, 0.016, 11.784], [1.976, 0.005, 13.137], [1.993, 1.978, 14.546], [7.818, 1.952, 15.937], [0.027, 3.904, 11.786], [1.976, 3.912, 13.155], [1.991, 5.858, 14.541], [7.839, 5.883, 15.96], [3.956, 0.013, 11.723], [5.858, 0.033, 13.179], [5.843, 1.936, 14.563], [3.933, 1.955, 15.944], [3.89, 3.907, 11.727], [5.859, 3.886, 13.172], [5.845, 5.904, 14.549], [3.915, 5.881, 15.956], [0.004, 0.007, 17.344], [1.977, 7.837, 18.656], [1.992, 1.958, 19.981], [0.002, 1.949, 21.326], [0.005, 7.816, 22.764], [1.964, 0.025, 24.123], [1.964, 1.958, 25.457], [0.012, 1.957, 26.802], [0.019, 3.911, 17.315], [1.972, 3.916, 18.646], [1.968, 5.877, 19.997], [0.034, 5.884, 21.357], [0.027, 3.935, 22.732], [1.987, 3.893, 24.1], [1.968, 5.878, 25.464], [7.82, 5.881, 26.83], [3.913, 0.0, 17.289], [5.859, 0.017, 18.643], [5.843, 1.936, 20.003], [3.914, 1.976, 21.356], [3.913, 0.007, 22.743], [5.872, 7.833, 24.14], [5.874, 1.939, 25.484], [3.908, 1.952, 26.81], [3.899, 3.918, 17.268], [5.865, 3.898, 18.642], [5.868, 5.9, 20.038], [3.883, 5.86, 21.384], [3.893, 3.911, 22.716], [5.848, 3.922, 24.117], [5.87, 5.898, 25.493], [3.936, 5.885, 26.839], [0.004, 0.008, 28.161], [1.961, 7.832, 29.505], [1.98, 1.955, 30.828], [0.006, 1.955, 32.198], [0.026, 3.912, 28.138], [1.96, 3.924, 29.505], [1.954, 5.883, 30.862], [0.024, 5.881, 32.229], [3.915, 0.005, 28.165], [5.875, 0.025, 29.491], [5.856, 1.94, 30.855], [3.912, 1.956, 32.186], [3.893, 3.915, 28.138], [5.876, 3.892, 29.48], [5.882, 5.898, 30.873], [3.895, 5.88, 32.212]]}, "run_times": ["r²SCAN+rVV10 relaxation of a strained layer in VASP, 2 runs (32 atoms): 778 to 1,211 s each on 16 vCPUs (AMD EPYC).", "r²SCAN and HSE06 levels of a strained layer in VASP, 2 runs (32 atoms): 1,236 to 1,340 s each on 16 vCPUs (AMD EPYC).", "r²SCAN levels of a strained layer, without and with spin–orbit coupling, in VASP, 2 runs (32 atoms): 315 to 420 s each on 16 vCPUs (AMD EPYC).", "r²SCAN relaxation of the superlattice in VASP (96 atoms): 617 s on 60 vCPUs (AMD EPYC)."]}